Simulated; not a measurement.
{"formula": "MgS", "space_group": "F-43m", "property": "surface energy and band edges", "of": {"face": "(3 3 1)", "terminations": ["S, with Mg at 0.33 Å beneath it as cut", "Mg, with S at 0.33 Å beneath it as cut"]}, "method": {"name": "r²SCAN on a slab", "program": "dft"}, "notes": ["The cut breaks 8.6 Mg–S (2.45 Å) bonds per nm², for the two new faces together.", "The slab's two sides differ, so its energy and stress are their means, and any pair of numbers is in the order of the terminations.", "The slab is bare and stoichiometric. A learned potential (PET-OMat) chose its cut.", "The remaining notes are on the crystal's structure and ground state.", "The gap in r²SCAN is typically 20 to 30% too narrow, by our tests."], "caution": "Some of these results are doubtful; see the notes after them.", "values": {"mean_surface_energy_J_per_m2": null, "ionisation_energy_eV": null, "electron_affinity_eV": null}, "structure": {"cell": {"a": 5.663}, "sites": [["Mg", "4a", 0, 0, 0], ["S", "4c", 0.25, 0.25, 0.25]], "relaxed_in": "r²SCAN", "starting_structure": "a calculated one from the Open Quantum Materials Database", "slab": {"atoms": 32, "thickness_A": 20.8, "surface_cell": {"a": 4.0, "b": 8.95, "gamma": 77.1}}}, "ground_state": {"method": "r²SCAN", "program": "dft", "energy_above_hull_meV_per_atom": 31, "magnetic_order": "none"}, "notes_on_the_results": {"notes": ["As cut, the slab has an electric field inside, from a polar cut or from charge that passes between its sides, and it wasn't relaxed. Another termination of this face needn't have one. Such a field tilts a slab's levels, and makes its energy depend on its thickness. So its figures are unreliable, and none is given as a value.", "The remaining notes are on the crystal's structure and ground state.", "The crystal lies 31 meV per atom above another structure of this formula, a measured one (COD 9008672) in space group Fm-3m."], "on_the_method": {"known_error": "None applies, since it gives no value."}}, "run_times": {"this_property": ["The learned potential PET-OMat, screening and relaxations of candidate slabs, 4 runs (at most 128 atoms): from 20 s (1 face) to 65 s (7 faces) on 16 vCPUs (AMD EPYC), summing to 3.1 min.", "r²SCAN relaxation in a fixed cell (16 atoms, 12 k-points, cell with vacuum, 3 steps): 16 s on 4 vCPUs (Intel Xeon 6975P-C).", "r²SCAN relaxation in a fixed cell, 7 runs (cell with vacuum): from 7 s (32 atoms, 9 k-points, 2 steps) to 45 s (64 atoms, 6 k-points, 6 steps) on 16 vCPUs (AMD EPYC), summing to 2.8 min.", "r²SCAN single point, 10 runs: from 3 s (2 atoms, 240 k-points) to 23 s (32 atoms, 16 k-points, cell with vacuum) on 4 vCPUs, summing to 2.0 min.", "r²SCAN single point, 14 runs: from 12 s (2 atoms, 4,900 k-points) to 2.5 min (64 atoms, 48 k-points, cell with vacuum) on 16 vCPUs, summing to 10 min.", "r²SCAN single point with band energies, 4 runs (cell with vacuum): from 14 s (32 atoms, 16 k-points, bands at 17 k-points) to 1.7 min (64 atoms, 6 k-points, bands at 17 k-points) on 16 vCPUs, summing to 3.6 min.", "r²SCAN single point with band energies (2 atoms, 5×5×5 k-mesh, bands at 1 k-point): 4 s on 4 vCPUs (AMD EPYC).", "HSE06 single point with band energies (2 atoms, 5×5×5 k-mesh, bands at 2 k-points): 4 s on 16 vCPUs (AMD EPYC).", "HSE06 single point, 4 runs (cell with vacuum): from 52 s (16 atoms, 9 k-points) to 7.0 min (48 atoms, 4 k-points) on 16 vCPUs, summing to 16 min.", "Together these used 9.7 vCPU-hours.", "These runs were for 5 cuts of its faces together."]}}